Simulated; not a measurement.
{"formula": "SrZn2(AsO4)2", "space_group": "P2_1/c", "property": "point defect", "of": {"defect": "Li on Zn's site", "site": ["Zn", "4e", 0.4276, 0.0735, 0.7217]}, "method": {"name": "r²SCAN supercell at one k-point, searched from several starting structures in PBEsol, corrected for its size, and set against HSE06's band edges", "program": "VASP 6.6.1, with our DFT code for the band edges and the permittivity, and pydefect 0.10.1 for the correction", "known_error": "Twenty-four acceptors' levels were 0.26 eV from measured ones on average, and mostly too deep, and localised holes were up to 0.8 eV too deep; formation energies were 0.5 eV off for Schottky and Frenkel pairs, nearly all in halides, and a like calculation of neutral oxygen vacancies was 0.8 eV off."}, "notes": ["This Li has no valence electron left to give once the defect's charge is −1, so at +1 the further holes are on the host's atoms. Only the nearest neighbours are listed, so longer bonds may be left out. HSE06 often makes so wide a gap too narrow, by a few tenths of an eV or, in the widest, by over 2 eV, so levels may lie further from one edge or both than is given, and one just inside the true gap may be missed. The edges' error also passes into the formation energies of charged states, and of those with a shallow or localised carrier.", "The remaining notes are on the crystal's structure and ground state.", "The gap in r²SCAN is typically 20 to 30% too narrow, by our tests."], "caution": "Some of these results are doubtful; see the notes after them.", "values": {"host_band_gap_eV": 5.08, "stable_charges": [1, 0, -1], "further_charges_may_be_stable": true, "transition_levels": [{"charges": "+1/0", "above_valence_band_eV": null, "below_conduction_band_eV": null}, {"charges": "0/-1", "above_valence_band_eV": 1.85, "below_conduction_band_eV": 3.22, "kind": "hole localised at the defect"}], "formation_energy_with_fermi_level_at_valence_band_top_eV": {"+1": 1.47, "0": 1.58, "-1": 3.43}, "formation_energy_with_fermi_level_in_mid_gap_eV": 0.89, "growth_for_these_energies": {"favours_the_defect": "most", "chemical_potentials_from_elements_at_0_K_eV": {"Li": -3.44, "Zn": -2.43}, "in_equilibrium_with": ["O₂ gas at 1000 K and 1 bar", "solid Sr₃(AsO₄)₂ from the Materials Project", "solid SrAs₂O₆ from the Materials Project", "solid LiZnAsO₄ from the Materials Project"]}, "unpaired_electrons": {"+1": 0, "0": 1, "-1": 0}, "capture_of_a_carrier": {"charge_before": 0, "captures": "electron", "zero_phonon_line_eV": 3.22, "relaxation_energy_eV": 1.33, "mean_phonon_energy_meV": 62, "huang_rhys_factor": 21.3, "classical_barrier_to_nonradiative_capture_eV": 0.67, "emission_peak_if_radiative_eV": 1.89, "emission_width_at_300_K_eV": 0.74}}, "structure": {"cell": {"a": 8.597, "b": 9.753, "c": 9.278, "beta": 92.06}, "sites": [["Sr", "4e", 0.2487, 0.0834, 0.1149], ["Zn", "4e", 0.0769, 0.6851, 0.0485], ["Zn", "4e", 0.4276, 0.0735, 0.7217], ["As", "4e", 0.0595, 0.0827, 0.7512], ["As", "4e", 0.4503, 0.7033, 0.062], ["O", "4e", 0.0195, 0.0647, 0.312], ["O", "4e", 0.0607, 0.6255, 0.6151], ["O", "4e", 0.0693, 0.2002, 0.6189], ["O", "4e", 0.2382, 0.0664, 0.8324], ["O", "4e", 0.2832, 0.6322, 0.0002], ["O", "4e", 0.4164, 0.2056, 0.5677], ["O", "4e", 0.4283, 0.6331, 0.6186], ["O", "4e", 0.4746, 0.1037, 0.3025]], "relaxed_in": "r²SCAN", "starting_structure": "a measured one from the Crystallography Open Database"}, "ground_state": {"method": "r²SCAN", "program": "our DFT code", "energy_above_hull_meV_per_atom": 0, "magnetic_order": "none"}, "notes_on_the_results": {"notes": ["Charges from +3 to −1 were calculated, in a supercell of 104 atoms whose images lie 12.4 Å apart. There, at one mean-value k-point, away from Γ, VASP relaxed 15 defect structures with PBEsol, and then, with r²SCAN, the best at each charge that the defect held. A relaxation stops, often at its first step in the second functional, once it is predicted to gain under 4 meV more in the first or 8 meV in the second, and that gain is counted. One that runs out of steps may have up to 50 meV left. The size correction (after Kumagai and Oba) uses a static permittivity of 7.1 to 7.6 by axis. Of two sites it is on the one that is lowest at a charge of −1, by 0.08 eV in PBEsol. Its other charges were started only there, and on another site its levels may differ.", "Aligned by the mean electrostatic potential, HSE06's valence-band top lies 0.89 eV below r²SCAN's, and its conduction-band bottom 0.43 eV above r²SCAN's, whose gap is 3.75 eV with the supercell's settings. Unless it is said below, a deep level stays put while those edges move, so its depth changes by that edge's shift.", "The level (+1/0) isn't settled, since if the localised hole comes out too deep, it comes out too near the valence band. The crossing (+1/−1) doesn't depend on that, and lies 0.98 eV above the valence-band top. At the level (0/−1) the hole is localised on a single O (one with 1 As, 1 Li and 1 Sr neighbours). Its energy is taken from the orbital that it empties, in the distorted cell with that orbital filled, since r²SCAN would spread it out, and moves with the valence-band top from r²SCAN to HSE06.", "At a charge of −1, it has 4 O at 1.93 to 1.95 Å, where Zn had 4 O at 1.92 to 1.98 Å. At a charge of +1, it has 4 O at 1.83 to 2.13 Å, where Zn had 4 O at 1.92 to 1.98 Å, and lies 0.5 Å off the site, and one O atom has moved 0.9 Å towards the defect's site, and two O have formed a bond of 1.51 Å. At a charge of 0 the defect has the localised hole. 77% of its orbital is on one O, with 10% on another O nearby. The first O's bond to As, of 1.67 Å, lengthens by 0.09 Å, its bond to Li, of 1.93 Å, lengthens by 0.11 Å, and its bond to Sr, of 2.49 Å, lengthens by 0.25 Å.", "At a charge of 0 the defect can capture an electron from the conduction-band bottom, which frees 3.22 eV. The atoms then move, by 3.8 amu^½ Å in mass-weighted distance, and give 1.33 eV to phonons, so the emission peaks at 1.89 eV. Of that relaxation, 0.35 eV is the correction for the cell's size, mostly for the ions' polarisation beyond it. The motion and its forces are only those within the cell. By the forces that set off that motion, the phonons' mean energy is 62 meV, and so the Huang–Rhys factor is 21. That makes the band 0.68 eV wide at half its height in the cold, and 0.74 eV at 300 K. The two states' parabolas cross 0.67 eV up, which is the classical barrier to capture without light. Any error in HSE06's gap passes into these energies. Stiff modes rule the phonons' mean energy, so the Huang–Rhys factor is a lower bound. The electron is taken from its band's edge, though by this method it first traps itself in this crystal, by 0.45 eV, which would lower the zero-phonon line by as much. In our tests in GaN, this method's emission peaks were 0.15 to 0.9 eV too low.", "These further numbers aren't settled. A state at a charge of +2 isn't counted, since this method can't put a further, loosely held hole on the same footing as the trapped first one. If it is counted, then by r²SCAN's own states, at +3, +2, +1, 0 and −1, without the trapped one, (+2/+1) lies 0.49 eV above the valence-band top.", "By this method a hole also traps itself in the perfect crystal, by 0.87 eV, so no more than the rest of its depth binds it to the defect.", "These numbers aren't settled, and are only for information. Counted from the valence-band top, the runs put the level (+1/0) at 0.11 eV.", "O₂ is taken as no richer than at 1000 K and 1 bar, and all else is at 0 K. With the Fermi level less than 1.65 eV below the conduction-band bottom its energy is below zero, so it would form until it had pushed the Fermi level back."]}, "run_times": {"this_property": ["Our DFT code, r²SCAN single point (52 atoms, 16 k-points): 14 s on 16 vCPUs (AMD EPYC).", "Our DFT code, HSE06 single point (52 atoms, 8 k-points): 3.6 min on 32 vCPUs (AMD EPYC).", "Our DFT code, r²SCAN single point with band energies (52 atoms, 36 k-points, bands at 4 k-points): 24 s on 16 vCPUs (AMD EPYC).", "Our DFT code, r²SCAN DFPT Γ-point phonons, permittivity and Born charges with their ground state (52 atoms, 16 k-points, further k-points of its own for the field's response): 5.8 min on 16 vCPUs (AMD EPYC).", "pydefect, finite-size charge corrections, 25 runs: 2 to 3 s each on 4 vCPUs, summing to 65 s.", "Its runs, timed or not, include those on the perfect crystal, and any on an element, but not those behind its hull of competing phases."]}}